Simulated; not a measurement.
{"what": "Modifying a surface, as before an etch: added Br, on bare Ir(111)", "coverage": "4 Br atoms in the cell, which is 5.2 per nm², or 1/3 for each (1×1) cell of the unreconstructed face", "series": "The coverage changes, through 1, 3, 4, 6, 9 and 12 in the cell.", "method": "Plane-wave PAW DFT in our DFT code, with a smooth cutoff centred on 570 eV, a shifted 4×4 mesh, a dipole correction, and Gaussian smearing of 0.2 eV, extrapolated to zero. Slabs and gases were relaxed in r²SCAN+rVV10. RPBE and rev-vdW-DF2 are single points on the r²SCAN+rVV10 structures and lattice, and of those only rev-vdW-DF2 has dispersion. The cell keeps the untreated lattice, so a modified layer can be strained. Energies have no zero-point, thermal or spin–orbit terms, and none is a barrier. Each slab's energy had a search for lower electronic states, spin-polarised ones included. Each gas is the lowest of a few shapes, in each functional's own lowest spin, which needn't be the measured ground state.", "starting_surface": "Ir₆₀, over 76.4 Å². The slab was cut from the bulk crystal, with 5 atomic layers. The lowest 2 are held at the bulk's places.", "search": "Basin hopping with short anneals, on the learned potentials PET-MAD-XS and PET-MAD-S (1.6), which have no spin, tried 9,521 structures, with the added atoms on the surface, in its bonds and beneath it. The lowest structures with other added elements were also tried here, first on a learned potential. The surface's own atoms could move, but none was added or lost. A structure didn't count if a molecule had come off, if two like added atoms had bonded, if one lay among the held atoms, or if it stood over 6 Å above the starting top. DFT calculated 16 of them and relaxed 8, with PET-MAD-S choosing the optimiser's steps. DFT ranked them without spin, apart from the few that had a search for lower states. The lowest in this cell needn't be the real surface's form, nor one that it can reach.", "known_errors": "This kind's check against measurements passed for structures, and missed for energies and levels. In r²SCAN+rVV10, 25 bond lengths of adatoms on metals, Si and Ge were off by a mean 1.3% (0.03 Å), and the commonest site was right in all 30 layers, though for I on Ni(100) the lowest structure was a rebuilt one, and not the measured overlayer. It overbound H, O, Cl and I on metals by a mean 12% of the bond to the free atom (0.41 eV in 14 cases, against a mark of 8%), and by 28% in the four with a halogen. On those 14, rev-vdW-DF2 erred by 12% and RPBE by 5%. They take the lowest calculated coverage, which can be below the measured one. In r²SCAN+rVV10, eight changes of a work function, ionisation energy or electron affinity were off by a mean 38% (0.51 eV, against a mark of 25%), and 11 of 12 measured signs were right. The largest error was 87% (2.6 eV), for O on diamond, where the search found a rebuilt layer that the real surface needn't have. Against nine measured enthalpies of reactions among main-group gases, the bare electronic energies were off by a mean 2% (0.16 eV) in r²SCAN+rVV10, 8% in RPBE, 5% in rev-vdW-DF2 and 2% in HSE06. Against four of tungsten's fluorides, which also lack spin–orbit coupling, r²SCAN+rVV10 overbound by a mean 7% (0.9 eV). Removal energies haven't been checked against measurements, and aren't etch rates. They can jump by several eV between coverages, with how well the hole heals. Of about 1,600 whose remaining atoms another calculation also reached, a fifth were over 10% lower with the rest in its lowest known form. RPBE's removal energies can be far below the others'. In one test each on Si, TiN and HfO₂, relaxing the slabs in RPBE at its own volume raised them by 1, 5 and 19% (up to 0.65 eV), which closed under a fifth of that difference. A second search, twice as hard and from another seed, ended over 0.05 eV a cell above or below the first in 3 of 78 plain overlayers, and in 33 of 76 rebuilt layers. Those 33 differed by a median 3% of the mean reaction energy (0.04 eV), and four by over 10%. On the same structures and one k-point, VASP differed from our DFT code by a mean 0.7% in both 173 reaction energies (0.01 eV) and 100 removal energies (0.03 eV).", "lowest_structure_in_r²SCAN+rVV10": "The added atoms lie on the surface, and break none of its back bonds.", "reaction_energies_eV (negative is downhill)": [{"reaction": "1/2 Br₂(g) → Br(surface)", "mean_from_the_starting_surface": {"r²SCAN+rVV10": -1.99, "RPBE": -1.12, "rev-vdW-DF2": -1.7}, "methods_on_its_sign": "they agree", "mean_from_3_to_4_in_the_cell": {"r²SCAN+rVV10": -1.89, "RPBE": -1.03, "rev-vdW-DF2": -1.61}}, {"reaction": "Br(g) → Br(surface)", "mean_from_the_starting_surface": {"r²SCAN+rVV10": -3.16, "RPBE": -2.24, "rev-vdW-DF2": -2.94}, "methods_on_its_sign": "they agree"}, {"reaction": "HBr(g) → Br(surface) + 1/2 H₂(g)", "mean_from_the_starting_surface": {"r²SCAN+rVV10": -1.47, "RPBE": -0.65, "rev-vdW-DF2": -1.26}, "methods_on_its_sign": "they agree"}], "taking_off_an_atom": {"about": "The energy to take one atom of the surface into the gas, alone or with ligands from within 5 Å. PET-MAD-S ranked up to 12 unlike atoms that have enough within that reach, mostly with only their own and the nearest others, and DFT relaxed what the easiest of those left behind. That had no further search, so each value is an upper bound on its reaction's energy in this cell. A lone atom was taken from a modified site. Bonds and moves are net changes, since a like atom can drop into the hole. Only these products were tried.", "from_this_surface": [{"leaves_as": "Ir(g)", "its_unpaired_electrons_in_r²SCAN+rVV10": 3, "energy_eV": {"r²SCAN+rVV10": 8.29, "RPBE": 6.86, "rev-vdW-DF2": 8.29}, "methods_on_the_sign": "they agree", "bonds_cut": {"Ir–Ir": 9, "Ir–Br": 1}, "net_bonds_gained_by_the_rest": {"Ir–Br": -1}, "atoms_tried": 1, "largest_move_of_the_rest_Å": 1.22}, {"leaves_as": "IrBr₃(g)", "its_unpaired_electrons_in_r²SCAN+rVV10": 2, "energy_eV": {"r²SCAN+rVV10": 8.74, "RPBE": 5.46, "rev-vdW-DF2": 7.94}, "methods_on_the_sign": "they agree", "bonds_cut": {"Ir–Ir": 9, "Ir–Br": 8}, "its_ligands": "It had 1 of its 3 ligands, and took 2 from other atoms.", "atoms_tried": 1, "largest_move_of_the_rest_Å": 0.08, "with_the_rest_in_its_lowest_known_form": {"about": "Another calculation reached a lower structure of the remaining atoms, by taking Ir off the surface with added Br (1 in the cell). Getting there from this one may take several hops, which weren't calculated.", "energy_eV": {"r²SCAN+rVV10": 8.4, "RPBE": 5.1, "rev-vdW-DF2": 7.62}}}], "from_the_starting_surface": [{"leaves_as": "Ir(g)", "its_unpaired_electrons_in_r²SCAN+rVV10": 3, "energy_eV": {"r²SCAN+rVV10": 9.39, "RPBE": 8.04, "rev-vdW-DF2": 9.35}, "methods_on_the_sign": "they agree", "bonds_cut": {"Ir–Ir": 9}, "atoms_tried": 1, "largest_move_of_the_rest_Å": 0.05}]}, "the_modified_layer": {"about": "All in r²SCAN+rVV10, as means over each group. For the surface's own atoms, two numbers are the values before and after the modification. Bonds are judged by distance. A back bond joins two of the starting surface's atoms, other than H and terminal groups, and counts as broken once it's 25% longer or another atom has gone into it. ICOHP (more negative for a stronger covalent bond, and not a bond energy) and the bond order ICOBI come from our DFT code's own, still provisional projection, and compare only between bonds of the same elements. Bader's charges are left out where their basins are in doubt. Löwdin's depend on the projection, and show only trends.", "added_atoms": [{"atoms": "4 Br, bonded to 3 Ir, in an fcc hollow", "height_over_those_Å": 2.1, "Bader_charge_e": -0.26, "Löwdin_charge_e": -0.15, "Br–Ir": {"length_Å": 2.635, "ICOHP_eV": -1.57, "ICOBI": 0.25}}], "lowest_and_highest_added_atom_over_the_starting_top_Å": [2.1, 2.1], "mean_distance_to_the_nearest_like_added_atom_Å": {"Br": 4.69}, "the_surface's_atoms": [{"atoms": "12 Ir, bonded to 1 Br of the added atoms", "rise_Å": 0.0, "Bader_charge_e": [-0.07, 0.03], "change_of_Löwdin_charge_e": 0.05, "back_bonds_an_atom": {"before": 9.0, "kept": 9.0}, "kept_back_bonds": {"to": "Ir", "length_Å": [2.699, 2.697], "ICOHP_eV": [-1.53, -1.48], "ICOBI": [0.277, 0.256]}}], "broken_back_bonds_in_the_cell": 0}, "levels_eV": {"work_function_before_and_after": {"r²SCAN+rVV10": [5.65, 4.54], "RPBE": [5.36, 4.28], "rev-vdW-DF2": [5.77, 4.59]}, "its_change": {"r²SCAN+rVV10": -1.11, "RPBE": -1.08, "rev-vdW-DF2": -1.18}}, "other_structures": {"others_that_r²SCAN+rVV10_relaxed_to_within_0.01_to_0.2_eV_a_cell": 3, "some_with_other_sites_or_bonds (which needn't be the next lowest)": [{"r²SCAN+rVV10_energy_above_this_one_eV_a_cell": 0.24, "added_atoms": "4 Br bonded to 2 Ir. Broken bonds of the surface's own: 0."}, {"r²SCAN+rVV10_energy_above_this_one_eV_a_cell": 1.9, "added_atoms": "4 Br bonded to 2 Ir. Broken bonds of the surface's own: 24. New ones: 24."}]}, "structure": {"about": "Relaxed in r²SCAN+rVV10, in Cartesian Å, and without its 36 deepest atoms.", "cell": [[9.391, 0.0, 0.0], [-4.695, 8.133, 0.0], [0.0, 0.0, 28.0]], "added": ["Br 4.70 2.71 12.90", "Br 2.35 6.78 12.90", "Br 0.00 2.71 12.90", "Br -2.35 6.78 12.90"], "others": ["Ir 8.60 1.34 10.80", "Ir 3.90 1.34 10.80", "Ir 6.25 5.40 10.80", "Ir 1.55 5.40 10.80", "Ir 3.93 6.78 10.80", "Ir 6.28 2.71 10.80", "Ir -0.76 6.78 10.80", "Ir 1.59 2.71 10.80", "Ir 6.25 0.02 10.80", "Ir 3.90 4.09 10.80", "Ir 1.55 0.02 10.79", "Ir -0.79 4.09 10.79", "Ir 3.14 0.01 8.63", "Ir 7.83 0.01 8.63", "Ir 5.49 4.08 8.63", "Ir 5.46 6.78 8.63", "Ir 7.81 2.71 8.63", "Ir 0.79 4.08 8.63", "Ir 0.77 6.78 8.63", "Ir 3.12 2.71 8.63", "Ir 5.49 1.34 8.63", "Ir 0.79 1.34 8.63", "Ir -1.56 5.41 8.63", "Ir 3.14 5.41 8.63"]}, "run_times": ["r²SCAN+rVV10 relaxation of the starting surface in our DFT code, with other functionals' single points (60 atoms): 1,848 s on 16 vCPUs (AMD EPYC).", "r²SCAN+rVV10 relaxations of a gas in our DFT code, with other functionals' single points, 6 runs (1 to 4 atoms): 29 to 2,456 s each on 8 vCPUs (AMD EPYC).", "relaxations with the treatment undone, on the learned potential PET-MAD-S (1.6): 28 s on 32 vCPUs (Intel Xeon).", "r²SCAN+rVV10 relaxations of the surfaces that products leave behind, in our DFT code, with other functionals' single points, 2 runs (59 to 63 atoms): 1,747 to 8,756 s each on 32 vCPUs (Intel Xeon).", "basin hopping on the learned potentials PET-MAD-XS and PET-MAD-S (1.6), 2 runs (64 atoms): 520 to 639 s each on 16 vCPUs (AMD EPYC, Intel Xeon).", "r²SCAN+rVV10 relaxations of a coverage's candidates in our DFT code, with other functionals' single points (64 atoms): 5,657 s on 32 vCPUs (Intel Xeon).", "relaxations with a learned potential, and not DFT (64 atoms): 1 s on one shared H100."]}